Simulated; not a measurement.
{"fragment": "CH3CH(CH3)NH2", "formula": "C3H9N", "face": "CoSi₂(111)", "about": "Part of a network of reactions for the thermal atomic layer deposition of CoSi2 on itself. The slab was cut from the crystal at rev-vdW-DF2's lattice (a = 5.349 Å), and is 10.7 Å thick, with its lowest 50% of atoms held and Si outermost. In rev-vdW-DF2 it had the lowest surface energy of 18 endings of 9 low-index faces that aren't polar, each in its smallest cell, at chemical potentials midway between those of the film's equilibria with its two neighbouring solids. In rev-vdW-DF2's tests of this slab with Cl, CO and an adatom, a finer k-mesh than the energies' moved an energy of adsorption by up to 0.02 eV (1.6%), a wider cell (where the site was the same) by 0.01 eV (1.2%), and more held layers by 0.09 eV (7.5%), where the percentages are of those energies' mean size.", "method": "Plane-wave PAW DFT. rev-vdW-DF2 made the structures and vibrations, from starts that learned potentials proposed, and r²SCAN+rVV10, optB88-vdW and RPBE are single points on those structures. optB88-vdW is close kin to rev-vdW-DF2, so their agreement shows little, and RPBE has no dispersion, so it binds large fragments too weakly. A star marks what is adsorbed. Each fragment is alone in its cell on a clean face, where a film that grows is crowded and rough. Energies are electronic, with no zero-point energy unless they say so. The slab is Co36Si72, with its lowest 54 atoms held, in a cell of 1.12 nm² by 27.5 Å, with a dipole correction. Its k-mesh is 2×2 shifted for structures and 3×3 shifted for energies, which are extrapolated from a Gaussian smearing of 0.2 eV. Each energy had a search for lower electronic states. rev-vdW-DF2's also tested for a magnet, and the other methods have spin only where it found one. Free molecules and solids were relaxed in rev-vdW-DF2 too, in cells and meshes of their own, and each method has one cutoff for them and the slab. Atoms count as bonded within 1.22 times the sum of their covalent radii plus 0.1 Å, and hollows of different stacking aren't told apart. Wavenumbers are with the slab held still, so by the reduced mass the stretch of a bond to one of its atoms is too low, by up to about half where that atom is much the lighter.", "search": "The learned potential PET-MAD relaxed 112 starts, which were made by docking it at random sites. It then tried 64 changes to the lowest. Another learned potential relaxed 144 more starts. DFT relaxed 4 of the proposed structures.", "known_errors": ["Against 9 binding energies of H, O and small molecules on Ru, Rh and Ir, derived from measurements, the mean absolute error was 0.33 eV (29% of the mean size) in rev-vdW-DF2, 0.49 (43%) in r²SCAN+rVV10, 0.33 (29%) in optB88-vdW and 0.29 (25%) in RPBE. In rev-vdW-DF2, all of them were too strong. RPBE's error is mostly that of NH₃ and two alkanes, which it binds too weakly or not at all. In rev-vdW-DF2, 7 differences between them of over 0.2 eV (0.61 on average) were 25% off, and 100% had the right sign. So rev-vdW-DF2 missed our pass mark (0.2 eV and 25%, with differences under 50% off and 85% right in sign). Trends between faces are barely tested. No measured case had a halogen, a precursor or a large ligand, or was on Mo or a compound.", "A random 75 early fragments were searched again, about three times as hard and from another seed. In rev-vdW-DF2 that found a state over 0.1 eV lower (3% of a mean formation energy) in 6 of them, by at most 0.8 eV. The larger ones among them had had about 50 to 65 starts on PET-MAD, where later ones have 112."], "adsorption_energy_eV": {"reaction": "CH3CH(CH3)NH2(g) → CH3CH(CH3)NH2*", "rev-vdW-DF2": -1.24, "r²SCAN+rVV10": -1.47, "optB88-vdW": -1.26, "RPBE": -0.47, "range": "1.00 eV, 90% of their mean size (0.23 eV without RPBE)", "signs": "agree"}, "formation_energy_eV": {"reaction": "3 CH4(g) + NH3(g) → CH3CH(CH3)NH2* + 3 H2(g)", "rev-vdW-DF2": 0.84, "r²SCAN+rVV10": 0.87, "optB88-vdW": 0.82, "RPBE": 2.09, "range": "1.27 eV, 110% of their mean size (0.05 eV without RPBE)", "signs": "agree"}, "desorption": {"about": "Whole, by detailed balance with an ideal gas, assuming that every collision sticks with no barrier, on 15 sites a nm². It may react sooner. The adsorbate's atoms vibrate harmonically on a rigid slab, with imaginary modes and those under 50 cm⁻¹ raised to that, which understates the entropy of what is loosely bound.", "°C": [200, 300, 400], "rev-vdW-DF2_zero_point_change_on_adsorbing_eV": 0.07, "free_energy_of_adsorption_at_10_Pa_eV": {"rev-vdW-DF2": [0.06, 0.31, 0.56], "r²SCAN+rVV10": [-0.17, 0.09, 0.34], "optB88-vdW": [0.04, 0.29, 0.54], "RPBE": [0.83, 1.08, 1.33]}, "log10_rate_constant_per_s": {"rev-vdW-DF2": [4.7, 6.7, 8.2], "r²SCAN+rVV10": [2.3, 4.7, 6.5], "optB88-vdW": [4.5, 6.6, 8.0], "RPBE": [12.8, 13.5, 13.9], "range": [10.5, 8.8, 7.4], "range_without_RPBE": [2.4, 2.0, 1.7]}}, "in_rev-vdW-DF2": {"bonded": "N to 1 Si", "bonds_to_the_slab_Å": {"N11–Si(s)": [1.97]}, "own_bonds_Å": {"C1–C5": 1.52, "C5–C7": 1.52, "C5–N11": 1.52}, "bader_charge_e": -0.01, "bader_charges_e": {"C1": 0.02, "C5": 0.28, "C7": 0.02, "N11": -1.19}, "work_function_eV": {"clean": 5.15, "with_it": 3.92}, "largest_move_of_a_slab_atom_Å": 0.05, "wavenumbers_cm-1": "41 52 55 66 144 241 243 310 374 375 526 650 787 908 910 937 1036 1071 1136 1170 1204 1327 1341 1353 1373 1430 1440 1447 1456 1543 2918 2931 2938 2998 3000 3018 3022 3287 3354", "poses_and_their_eV_above_it_on_the_structures_mesh": [["N to 1 Si", 0.0], ["N to 1 Si", 0.04]], "structure_Å": "C1 0.00 0.00 3.56; H2 -0.38 0.81 2.92; H3 0.67 0.42 4.33; H4 -0.86 -0.45 4.07; C5 0.72 -1.05 2.73; H6 0.02 -1.45 1.97; C7 1.29 -2.20 3.54; H8 1.80 -2.92 2.88; H9 1.99 -1.84 4.31; H10 0.47 -2.74 4.04; N11 1.83 -0.39 1.93; H12 1.91 0.61 2.16; H13 2.75 -0.81 2.16; Si(s) 1.68 -0.49 -0.03"}, "run_times": ["a search for a fragment's poses with the learned potential PET-MAD (121 atoms): 1,234 s on 16 vCPUs (AMD EPYC).", "relaxations with a learned potential, and not DFT (121 atoms): 28 s on one shared H100.", "rev-vdW-DF2 relaxation of a slab, 5 runs (108 to 121 atoms): 32 to 366 s each on 16 vCPUs (AMD EPYC).", "rev-vdW-DF2 single point on a slab, with a search for lower electronic states, 3 runs (108 to 121 atoms): 19 to 265 s each on 16 vCPUs (AMD EPYC).", "r²SCAN+rVV10 single point on a slab, with a search for lower electronic states, 2 runs (108 to 121 atoms): 115 to 189 s each on 16 vCPUs (AMD EPYC).", "optB88-vdW single point on a slab, with a search for lower electronic states, 2 runs (108 to 121 atoms): 45 to 92 s each on 16 vCPUs (AMD EPYC).", "RPBE single point on a slab, with a search for lower electronic states, 2 runs (108 to 121 atoms): 34 to 64 s each on 16 vCPUs (AMD EPYC).", "rev-vdW-DF2 force constants of an adsorbate by finite differences in the DFT code, 3 runs (121 atoms): 478 to 562 s each on 16 vCPUs (AMD EPYC)."]}